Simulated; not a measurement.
{"subject": "Segregation of Ti in place of Al to the metastable form of the Σ5 (310)[001] symmetric tilt boundary of CuAl2 (θ phase)", "series": ["Guests in place of Al at the metastable form of the Σ5 (310)[001] symmetric tilt boundary of CuAl2 (θ phase), in which the guest changes", "Ti in place of Al at the grain boundaries of CuAl2 (θ phase), in which the boundary changes"], "method": "Plane-wave PAW r²SCAN, at a cutoff of 450 eV, with no spin–orbit coupling, zero-point energy or entropy. The periodic cell has 168 sites and one guest for every 0.91 nm² of the boundary, 9.6 Å from its images. Its size is fixed, and its second boundary, whose atoms are held, is 13.4 Å away. The learned potential PET-MAD proposed forms at the boundary from 84 starts. r²SCAN relaxed 8 of those forms, mostly the likeliest to be lowest. The perfect crystal, in a cell of 96 sites, was searched likewise. Throughout, the perfect crystal included, the guest replaces one Al atom. It may prefer another sort of site, which isn't compared here. A guest beside a vacancy wasn't tried, and a large one may lie lower there. Relaxations ran to 0.015 eV/Å, looser than the program's default, on 4 k-points with a Gaussian smearing of 0.25 eV. Each energy is a single point on 23 k-points, at a smearing of 0.15 eV, with a search for lower electronic states, extrapolated to no smearing. In those the program solves a few k-points and interpolates to the rest, which isn't its default, and the search's trials take a coarser mesh. The other cells' meshes are about as dense. The other methods are such single points on r²SCAN's lowest structures, scaled to their own volume of CuAl2: PBEsol (360 eV, lengths × 1.0011) and RPBE (360 eV, lengths × 1.0199). Neighbours are an element's atoms up to 1.25 times as far as its nearest. A Bader charge is left out where the program warned that the basins are ill-defined. A segregation energy is a form's energy less that of the guest's lowest form in the perfect crystal, so a negative one means that the boundary binds it. Whether the guest would dissolve or precipitate isn't tested.", "known_errors": "In our tests on 6 cases in conducting compounds, twice the area moved the lowest segregation energy by 0.03 eV on average (3% of the mean size, and at most 0.05 eV), and the change in the work of separation by 0.02 eV on average (2% of the mean size, and at most 0.03 eV). Harder searches on other potentials found a form over 0.05 eV lower, in the bulk or at the boundary, in 1 of 20 random cases, and on the faces in 1 of 20. The wider cells were of NiAl, RuAl and TiN, the searches were in those, ZrN and TaN, and neither had a silicide or an antisite.", "lab_check": "Too few measurements could be compared to pass or fail our segregation energies in conducting compounds. Against the only one, a loosely measured free energy in NiAl, r²SCAN bound the guest too strongly, by 438% of the measured size.", "clean_boundary": {"method": "r²SCAN", "crystal": "θ phase", "sigma": 5, "disorientation_deg": 36.87, "energy_J_m2": 0.562, "excess_volume_A": 0.13, "work_of_separation_J_m2": 2.14, "roomiest_hole_radius_A": 2.15, "roomiest_hole_radius_in_the_bulk_A": 1.85, "repeat_in_coincidence_cells": 1, "found_by": "A search of 3,098 trials on interatomic potentials, ranked by the learned PET-MAD, varied the grains' slide, the boundary's number of atoms and its repeat, at the crystal's composition. r²SCAN relaxed the lowest candidates, and this is the lowest of those that ended soundly, or the simplest that ties with it. "}, "in_the_perfect_crystal": [{"form": "in place of Al", "r²SCAN": {"site_without_the_guest": {"neighbours": "4 Cu at a mean 2.56 Å and 11 Al at a mean 3.04 Å", "Voronoi_volume_A3": 15.6}, "guest_to_neighbours_A": {"Cu": [2.66, 2.66, 2.67, 2.67], "Al": [2.69, 2.89, 2.89, 2.96, 2.96, 2.97, 2.97, 3.11, 3.11, 3.29, 3.29]}, "guest_Voronoi_volume_A3": 15.9, "largest_move_of_the_host_A": 0.15, "guest_Bader_charge_e": 1.14}}], "at_the_boundary": [{"form": "in place of Al, 2.3 Å from the plane", "such_places_per_nm2": 2.2, "r²SCAN": {"site_without_the_guest": {"neighbours": "4 Cu at a mean 2.56 Å and 10 Al at a mean 3.02 Å", "Voronoi_volume_A3": 16.6}, "guest_off_that_site_A": 0.81, "guest_to_neighbours_A": {"Al": [2.72, 2.79, 2.8, 2.8, 2.81, 2.85, 2.99, 3.18, 3.19], "Cu": [2.85, 2.86, 2.98, 2.99, 3.22, 3.23]}, "guest_Voronoi_volume_A3": 17.0, "largest_move_of_the_host_A": 0.24, "segregation_energy_eV": -0.79}}, {"form": "in place of Al, 1.2 Å from the plane", "such_places_per_nm2": 2.2, "r²SCAN": {"site_without_the_guest": {"neighbours": "10 Al at a mean 2.89 Å and 4 Cu at a mean 2.63 Å", "Voronoi_volume_A3": 14.7}, "guest_to_neighbours_A": {"Al": [2.65, 2.83, 2.83, 2.83, 2.89, 2.9, 2.9, 2.91, 3.04, 3.08], "Cu": [2.77, 2.77, 2.79, 2.8]}, "guest_Voronoi_volume_A3": 15.7, "largest_move_of_the_host_A": 0.33, "guest_Bader_charge_e": 1.07, "segregation_energy_eV": -0.55}}, {"form": "in place of Al, 2.6 Å from the plane", "such_places_per_nm2": 2.2, "r²SCAN": {"site_without_the_guest": {"neighbours": "4 Cu at a mean 2.67 Å and 10 Al at a mean 2.94 Å", "Voronoi_volume_A3": 15.6}, "guest_off_that_site_A": 0.44, "guest_to_neighbours_A": {"Al": [2.63, 2.71, 2.87, 2.88, 2.88, 2.89, 2.9, 2.95, 2.97, 2.98], "Cu": [2.82, 2.82, 2.88, 2.88]}, "guest_Voronoi_volume_A3": 15.6, "largest_move_of_the_host_A": 0.61, "guest_Bader_charge_e": 0.99, "segregation_energy_eV": -0.48}}, {"form": "in place of Al, 1.1 Å from the plane", "such_places_per_nm2": 2.2, "r²SCAN": {"site_without_the_guest": {"neighbours": "6 Cu at a mean 2.71 Å and 8 Al at a mean 2.99 Å", "Voronoi_volume_A3": 15.4}, "guest_to_neighbours_A": {"Cu": [2.61, 2.61, 2.88, 2.9, 2.95, 2.95], "Al": [2.74, 2.76, 2.77, 2.84, 2.85, 3.02, 3.06, 3.29, 3.29, 3.29]}, "guest_Voronoi_volume_A3": 15.8, "largest_move_of_the_host_A": 0.28, "segregation_energy_eV": -0.3}}, {"form": "in place of Al, 1.3 Å from the plane", "such_places_per_nm2": 2.2, "r²SCAN": {"site_without_the_guest": {"neighbours": "2 Cu at a mean 2.54 Å and 7 Al at a mean 2.81 Å", "Voronoi_volume_A3": 17.2}, "guest_off_that_site_A": 0.32, "guest_to_neighbours_A": {"Al": [2.67, 2.67, 2.79, 2.8, 2.95, 2.96, 3.15, 3.17, 3.19, 3.19], "Cu": [2.8, 2.81]}, "guest_Voronoi_volume_A3": 17.6, "largest_move_of_the_host_A": 0.29, "guest_Bader_charge_e": 0.94, "segregation_energy_eV": -0.1}}, {"form": "in place of Al, 0.4 Å from the plane", "such_places_per_nm2": 2.2, "r²SCAN": {"site_without_the_guest": {"neighbours": "4 Cu at a mean 2.62 Å and 8 Al at a mean 2.97 Å", "Voronoi_volume_A3": 16.2}, "guest_to_neighbours_A": {"Cu": [2.63, 2.64, 2.85, 2.86], "Al": [2.75, 2.75, 2.76, 2.87, 2.94, 2.96, 3.04, 3.11, 3.17, 3.19]}, "guest_Voronoi_volume_A3": 16.1, "largest_move_of_the_host_A": 0.56, "segregation_energy_eV": -0.08}}, {"form": "in place of Al, 0.2 Å from the plane (the roomiest site)", "such_places_per_nm2": 2.2, "r²SCAN": {"site_without_the_guest": {"neighbours": "4 Cu at a mean 2.67 Å and 10 Al at a mean 3.19 Å", "Voronoi_volume_A3": 18.6}, "guest_off_that_site_A": 0.64, "guest_to_neighbours_A": {"Al": [2.74, 2.96, 2.98, 3.03, 3.03, 3.06, 3.07, 3.14, 3.27], "Cu": [2.94, 2.95, 2.99, 3.02]}, "guest_Voronoi_volume_A3": 19.2, "largest_move_of_the_host_A": 0.5, "segregation_energy_eV": -0.07}}, {"form": "in place of Al, on the plane (the tightest site)", "such_places_per_nm2": 2.2, "r²SCAN": {"site_without_the_guest": {"neighbours": "4 Cu at a mean 2.40 Å and 8 Al at a mean 2.79 Å", "Voronoi_volume_A3": 13.1}, "guest_to_neighbours_A": {"Cu": [2.48, 2.48, 2.57, 2.58], "Al": [2.67, 2.72, 2.73, 2.75, 2.76, 2.83, 2.89, 2.93]}, "guest_Voronoi_volume_A3": 13.8, "largest_move_of_the_host_A": 0.33, "segregation_energy_eV": 0.28}}], "lowest_form": {"segregation_energy_eV": {"r²SCAN": -0.79, "PBEsol": -0.76, "RPBE": -0.73}, "agreement": "The methods agree on the sign. In r²SCAN, PBEsol and RPBE the boundary binds the guest. They span 0.06 eV, or 8% of the largest."}, "cohesion": {"method": "The cell is parted at the weakest cut that was found for the clean boundary (others may be as weak) by 13 Å of vacuum, with a dipole correction, and relaxed. The change in the work of separation is the guest's energy on the faces less that in its lowest form at the boundary (Rice and Wang's measure), so a positive one strengthens it and a negative one embrittles it. This is ideal brittle parting, with no plasticity, and it matters only as far as the guest gathers there. r²SCAN relaxed 6 of the potential's forms on the faces.", "lab_check": "Too few measurements could be compared to pass or fail our changes to cohesion in conducting compounds. r²SCAN had the right sign for 0 of 2 guests that mechanical tests find to strengthen NiAl's boundaries, or for 2 of 2 with the guest left where the cut finds it. No other compound was checked.", "with_the_guest_in_its_lowest_form_on_or_just_under_either_face": {"form": "in place of Al, 2.2 Å beneath the outermost plane of a face that ends in Al and Cu", "r²SCAN": {"site_without_the_guest": {"neighbours": "4 Cu at a mean 2.54 Å and 11 Al at a mean 3.00 Å", "Voronoi_volume_A3": 15.1}, "guest_to_neighbours_A": {"Al": [2.63, 2.86, 2.88, 2.89, 2.9, 2.92, 2.95, 3.01, 3.15], "Cu": [2.66, 2.67, 2.71, 2.72]}, "guest_Voronoi_volume_A3": 15.7, "largest_move_of_the_host_A": 0.8, "guest_Bader_charge_e": 1.11, "change_in_work_function_eV": 0.08, "segregation_energy_eV": -0.07}, "change_in_work_of_separation_eV_per_guest": {"r²SCAN": 0.72, "PBEsol": 0.6, "RPBE": 0.69}, "at_this_coverage": {"r²SCAN": {"J_m2": 0.13, "percent_of_the_clean_work": 5.9}}, "agreement": "The methods agree on the sign. In r²SCAN, PBEsol and RPBE it raises the work of separation of the boundary. They span 0.12 eV, or 17% of the largest."}, "with_the_guest_left_where_that_cut_finds_it": "the same form"}, "structure": {"about": "The lowest form at the boundary, relaxed in r²SCAN, in Å, from the guest outwards. The boundary is normal to z.", "cell": [[9.599, 0.0, 0.0], [-2.4, 9.489, 0.0], [0.0, 0.0, 26.826]], "atoms": "Ti 0.00 0.00 0.00; Al -0.01 1.97 1.88; Al 2.42 0.98 0.99; Al -2.43 0.97 0.99; Al 2.44 -1.35 -0.25; Al -2.44 -1.35 -0.25; Cu -1.18 -1.07 -2.36; Al 0.00 -2.73 -0.83; Cu 1.19 -1.08 -2.37; Cu -1.18 2.72 -0.33; Al 0.01 -0.75 2.89; Cu 1.18 2.72 -0.34; Al -2.25 1.13 -1.94; Al 2.26 1.14 -1.94; Cu -1.17 -2.62 1.47; Cu 1.18 -2.62 1.47; Al 0.01 0.59 -3.83; Al 0.01 3.01 -2.60; Cu -3.61 -1.04 -2.40; Cu 3.61 -1.04 -2.40; Cu 3.60 2.76 -0.37; Cu -3.61 2.75 -0.37; Al -2.44 1.07 3.71; Al 2.46 1.06 3.71; Cu -3.62 -2.72 1.47; Cu 3.63 -2.71 1.47; Al 0.01 -2.62 -4.02; Al -2.39 -3.25 -2.69; Al 2.41 -3.25 -2.68; Al -4.80 0.51 -0.74; Al -2.40 -2.10 3.70; Al 2.41 -2.11 3.71; Cu 1.23 3.27 3.59; Cu -1.23 3.28 3.60; Al 2.40 4.26 1.21; Al -2.40 -4.42 -0.31; Al 2.41 -4.43 -0.31; Al -2.39 4.30 1.17; Al 0.00 -3.84 3.51; Al -2.38 -0.82 -4.58; Al 2.40 -0.82 -4.58; Al -2.39 4.33 -1.98; Al 2.40 4.38 -1.96; Cu -1.19 -0.50 5.23; Cu 1.21 -0.50 5.24; Al 0.01 1.73 5.16; Al -4.80 1.89 1.86; Al -2.38 2.38 -4.39; Al 2.40 2.38 -4.39; Al 4.80 -2.66 -0.80; Al -2.38 -4.56 2.37; Al 4.81 -0.81 2.88; Al 2.38 -4.56 2.38; Cu -3.59 3.30 3.61; Cu 3.59 3.29 3.61; Al -4.79 0.62 -3.85; Cu -1.18 0.85 -6.06; Cu 1.22 0.85 -6.06; Al -4.80 3.01 -2.62; Cu -1.19 4.63 -4.23; Cu 1.21 4.64 -4.22; Al 0.02 -2.66 5.81; Cu -3.60 -0.50 5.27; Cu 3.61 -0.51 5.27; Al 0.03 -1.42 -6.42; Al 0.02 3.09 -5.82; Al 4.81 -2.61 -4.02; Al -2.37 -3.22 -5.84; Cu -3.58 0.86 -6.06; Al 4.80 -3.87 3.52; Al 2.43 -3.22 -5.84; Cu 3.62 0.85 -6.06; Cu -3.59 4.62 -4.22; Al -2.39 3.54 5.83; Al 2.41 3.55 5.82; Cu 3.61 4.64 -4.22; Al -2.38 -4.51 5.15; Al -4.79 1.73 5.17; Al 2.41 -4.53 5.14; Al -2.38 1.09 6.91; Al 2.42 1.09 6.92; Al 0.02 -0.22 7.55; Al -2.38 -2.01 6.98; Al 2.41 -2.01 6.99; Al 0.03 -4.51 -6.49; Al 4.81 -2.66 5.81; Al -2.37 -0.76 -7.61; Al 2.43 -0.76 -7.60; Al 0.03 2.95 7.58; Al -4.78 3.09 -5.83; Al 4.83 -1.41 -6.42; Al -2.37 2.52 -7.57; Al 0.03 1.13 -8.25; Al 2.43 2.53 -7.57; Cu -1.18 -4.29 7.34; Cu 1.22 -4.29 7.34; Cu -1.16 -2.91 -8.15; Cu 1.24 -2.92 -8.15; Al 4.82 -0.23 7.57; Al 0.03 -2.62 8.82; Cu -3.58 -4.29 7.33; Cu 3.62 -4.28 7.33; Al 4.83 -4.50 -6.48; Al 0.04 4.35 -8.23; Cu -1.17 1.38 9.18; Cu -3.56 -2.92 -8.15; Cu 1.23 1.38 9.18; Cu 3.64 -2.91 -8.15; Al -4.78 2.95 7.58; Al -4.77 1.12 -8.25; Al -2.36 -0.85 9.41; Al 2.44 -0.85 9.41; Al 0.04 -1.30 -9.71; Al -2.37 3.61 8.94; Al 2.42 3.62 8.94; Cu -3.57 1.38 9.18; Cu 3.63 1.39 9.19; Al -2.36 0.47 -9.87; Al 2.44 0.47 -9.87; Cu -1.18 2.82 -9.79; Cu 1.26 2.82 -9.79; Al 4.83 -2.63 8.83; Al -4.76 4.36 -8.24; Al -2.37 -4.06 9.56; Al 2.43 -4.06 9.55; Al 0.04 -4.44 -9.77; Al 0.04 -0.20 10.75; Cu -3.54 2.82 -9.79; Cu 3.62 2.82 -9.79; Al 4.84 -1.30 -9.71; Al 0.04 1.19 -11.02; Al -2.36 -2.61 -10.52; Al 2.44 -2.61 -10.52; Al 0.04 3.01 10.77; Cu -1.17 -2.42 11.04; Cu 1.25 -2.41 11.05; Al 4.84 -4.44 -9.77; Al -2.36 1.66 11.43; Al 4.84 -0.20 10.75; Al 2.44 1.66 11.44; Cu -3.55 -2.41 11.05; Cu 3.63 -2.42 11.05; Cu -1.18 -0.69 -11.92; Cu 1.27 -0.69 -11.92; Al -4.76 1.19 -11.02; Al -4.76 3.02 10.78; Al 0.04 -4.67 11.34; Al 0.04 4.19 -11.53; Cu -3.53 -0.69 -11.92; Cu 3.62 -0.69 -11.92; Al -2.36 1.83 -12.18; Al 2.44 1.83 -12.18; Al -2.36 -0.77 12.63; Al 2.44 -0.77 12.63; Al 0.04 0.98 13.12; Al -4.76 4.19 -11.53; Al 4.84 -4.66 11.34; Al 0.04 -4.39 -12.47; Al 0.04 -2.07 13.21; Cu -1.15 3.30 13.04; Cu 1.24 3.30 13.04; Al -2.35 -3.91 12.74; Al 2.44 -3.91 12.74; Cu -3.56 3.30 13.04; Cu 3.65 3.30 13.04; Al -4.75 0.98 13.12; Al 4.84 -4.39 -12.47; Al 4.84 -2.07 13.21"}, "run_times": ["relaxations with the learned potential PET-MAD, which propose the guest's sites, 3 runs (96 to 168 atoms): 72 to 476 s each on 16 vCPUs (AMD EPYC, Intel Xeon).", "r²SCAN relaxation, 18 runs (96 to 168 atoms): 84 to 1,364 s each on 8 vCPUs (AMD EPYC, Intel Xeon).", "r²SCAN single point, with a search for lower electronic states, in the DFT code (96 atoms): 375 s on 8 vCPUs (AMD EPYC).", "r²SCAN single point, with a search for lower electronic states, in the DFT code (96 atoms): 397 s on 16 vCPUs (Intel Xeon).", "PBEsol stresses of the perfect crystal, for its lattice, in the DFT code (6 atoms): 51 s on 16 vCPUs (AMD EPYC).", "PBEsol single point, with a search for lower electronic states, in the DFT code, 2 runs (96 atoms): 158 to 455 s each on 8 vCPUs (AMD EPYC, Intel Xeon).", "RPBE stresses of the perfect crystal, for its lattice, in the DFT code (6 atoms): 49 s on 16 vCPUs (AMD EPYC).", "RPBE single point, with a search for lower electronic states, in the DFT code, 2 runs (96 atoms): 138 to 198 s each on 8 vCPUs (AMD EPYC, Intel Xeon).", "r²SCAN single point, with a search for lower electronic states, in the DFT code, 2 runs (168 atoms): 38 s each on one H200.", "r²SCAN single point, with a search for lower electronic states, in the DFT code, 8 runs (168 atoms): 292 to 2,283 s each on 32 vCPUs (AMD EPYC, AMD EPYC 9755, Intel Xeon).", "PBEsol single point, with a search for lower electronic states, in the DFT code (168 atoms): 900 s on 16 vCPUs (Intel Xeon).", "PBEsol single point, with a search for lower electronic states, in the DFT code, 2 runs (168 atoms): 19 to 29 s each on one H100.", "RPBE single point, with a search for lower electronic states, in the DFT code (168 atoms): 942 s on 16 vCPUs (Intel Xeon).", "RPBE single point, with a search for lower electronic states, in the DFT code, 3 runs (168 atoms): 23 to 32 s each on one H100.", "r²SCAN relaxation, 6 runs (168 atoms): 527 to 3,150 s each on 16 vCPUs (Intel Xeon).", "r²SCAN single point, with a search for lower electronic states, in the DFT code, 2 runs (168 atoms): 64 to 74 s each on one H100.", "PBEsol single point, with a search for lower electronic states, in the DFT code (168 atoms): 21 s on one H200."]}